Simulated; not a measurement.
{"formula": "Cu2BeSiTe4", "space_group": "I-42m", "property": "doping limits", "method": {"name": "r²SCAN+rVV10 supercells of the charged native defects, at one k-point, corrected for their size, and set against HSE06's band edges", "program": "VASP 6.6.1, with our DFT code for the band edges and the permittivity, and pydefect 0.10.1 for the correction", "known_error": "Where two crystals' limits differed by 0.75 eV or more, the one with the lower value had reached the higher measured carrier density in 26 of 26 p-type pairs, mostly against three oxides, and 36 of 47 n-type ones, and in wide gaps the limits can be too hopeful by 0.7 eV or more."}, "notes": ["A limit is the Fermi level at which the first of these native defects costs nothing, and says nothing of whether a dopant dissolves or is shallow.", "The remaining notes are on the crystal's structure and ground state.", "The ground state's two gaps alone don't show whether spin–orbit coupling has inverted the bands.", "r²SCAN+rVV10 puts Cu's and Ag's filled d levels too high, so such a compound's gap is typically 0.6 to 1.1 eV too narrow, and can close.", "With spin–orbit coupling a gap in r²SCAN+rVV10 is usually too narrow, unless the bands are inverted, so it needn't be nearer the real one than the gap without."], "structure": {"cell": {"a": 5.786, "c": 11.838}, "sites": [["Cu", "4d", 0, 0.5, 0.25], ["Be", "2a", 0, 0, 0], ["Si", "2b", 0, 0, 0.5], ["Te", "8i", 0.244, 0.244, 0.1245]], "relaxed_in": "r²SCAN+rVV10", "starting_structure": "a calculated one, made by putting other elements into a structure from the Materials Project or the Crystallography Open Database and relaxing it with the learned potential PET-OMat"}, "values": {"host_band_gap_eV": 0.82, "p_type_limit_above_valence_band_eV": -0.24, "n_type_limit_below_conduction_band_eV": 0.7, "growth_for_these_limits": "the only one that competing phases leave"}, "ground_state": {"method": "r²SCAN+rVV10", "program": "our DFT code", "energy_above_hull_meV_per_atom": 33, "magnetic_order": "none"}, "notes_on_the_results": {"notes": ["The limits are from vacancies of Cu, Be, Si and Te; the vacancy of a whole SiTe₄ ion; interstitial Cu, Be, Si and Te; the antisites Te on Cu, Te on Be, Te on Si, Cu on Te, Be on Te, Be on Cu, Si on Cu, Si on Be, Cu on Be, Cu on Si, Be on Si and Si on Te. Net charges are in brackets, with any spin. With its electrons paired, each is taken at its usual charges, or, if it has none, at growing charges of both signs, up to one that is too great for it, and beyond 4 only as far as its ions' full charges lead. Unpaired electrons are tried where one of those states has a level for them. A listed state needn't be the defect's stable one anywhere in the gap, and at a high charge may include carriers that the host traps beside it. No molecular ion was calculated as an interstitial. The supercell has 48 atoms, and its images lie 10.9 Å apart. There, at one mean-value k-point, away from Γ, VASP relaxed 66 defect structures with PBEsol, and then, with r²SCAN+rVV10, each defect's best at each charge that it held. A relaxation stops, often at its first step in the second functional, once it is predicted to gain under 4 meV more in the first or 8 meV in the second, and that gain is counted. One that runs out of steps may have up to 50 meV left. The size correction (after Kumagai and Oba) uses a static permittivity of 11.9 to 12.0 by axis.", "Aligned by the mean electrostatic potential, HSE06's valence-band top lies 0.42 eV below r²SCAN+rVV10's, and its conduction-band bottom 0.08 eV above r²SCAN+rVV10's, whose gap is 0.31 eV with the supercell's settings. These values leave out spin–orbit coupling, which narrows the ground state's gap by 0.16 eV. The chemical potentials are bounded by the crystal's competing phases, calculated in our DFT code with r²SCAN+rVV10 at 0 K. Any lower form of its own formula is ignored. These energies put the crystal 33 meV per atom above its competing phases of other formulas, so it is taken as level with them, which narrows the chemical potentials' range or fixes them.", "p-type limit: −0.24 eV, counted from the valence-band top into the gap, and so inside the band. Only with the Fermi level there would Be on Cu (+) cost nothing. By HSE06's edges that is too near the edge to tell whether p-type doping is hindered. This is with chemical potentials, counted from the elements at 0 K, of −0.10 eV for Cu, −0.78 eV for Be, −0.02 eV for Si and −0.15 eV for Te, in equilibrium with solid BeTe from the Materials Project, solid Cu₄Si from our own calculations, solid Si₂Te₃ from our own calculations and solid Cu₃SiTe₄ from Alexandria. The limit depends on how stable solid Cu₄Si, solid Si₂Te₃ and solid Cu₃SiTe₄ really are, for which only a predicted structure was used.", "In that growth, with the Fermi level at the valence-band top, the formation energies, in the order in which the donors would pin it, are 0.24 eV for Be on Cu (+), 0.96 eV for Si on Be (2+), 2.17 eV for Si on Cu (3+), 0.94 eV for interstitial Cu (+), 2.15 eV for interstitial Si (2+), 2.17 eV for Si on Cu (2+, spin 1/2), 2.20 eV for Te on Be (2+), 2.25 eV for interstitial Be (2+), 1.14 eV for Si on Be (+, spin 1/2), 3.54 eV for Te on Cu (3+), 1.87 eV for Te on Be (+, spin 1/2), 2.39 eV for interstitial Si (+, spin 1/2), 2.53 eV for interstitial Be (+, spin 1/2), 2.66 eV for Te on Cu (+) and 2.77 eV for Cu on Te (+). Where a defect costs more at a greater charge, by these energies it never takes that charge with the Fermi level in the gap. For the SiTe₄ vacancy (4+) there is only a rough estimate from PBEsol, by which it would pin the Fermi level later. Be on Cu (+) has 4 Te at 2.46 Å, where Cu had 4 Te at 2.53 Å.", "n-type limit: 0.70 eV, counted from the conduction-band bottom into the gap. With the Fermi level there, Cu on Be (−) costs nothing. This is in the same growth. The limit depends on how stable solid Cu₄Si, solid Si₂Te₃ and solid Cu₃SiTe₄ really are, for which only a predicted structure was used.", "In that growth, with the Fermi level at the conduction-band bottom, the formation energies, in the order in which the acceptors would pin it, are −0.70 eV for Cu on Be (−), −0.44 eV for the Cu vacancy (−), −0.65 eV for the Be vacancy (2−), −0.39 eV for Be on Si (2−), 0.01 eV for Cu on Si (2−, spin 1/2), 0.05 eV for the Be vacancy (−, spin 1/2), 0.28 eV for Cu on Si (3−), 0.28 eV for Be on Si (−, spin 1/2), 1.01 eV for the Si vacancy (3−, spin 1/2), 1.55 eV for the Si vacancy (4−), 1.77 eV for Si on Te (2−), 3.47 eV for Cu on Te (3−), 1.36 eV for Si on Te (−, spin 1/2), 2.73 eV for interstitial Te (2−), 2.95 eV for Cu on Te (2−, spin 1/2), 3.08 eV for the Te vacancy (2−), 3.59 eV for Be on Te (2−), 2.64 eV for Cu on Te (−), 2.68 eV for the Te vacancy (−, spin 1/2), 2.70 eV for interstitial Te (−, spin 1/2) and 3.37 eV for Be on Te (−, spin 1/2). Where a defect costs more at a greater charge, by these energies it never takes that charge with the Fermi level in the gap. Cu on Be (−) has 4 Te at 2.55 Å, where Be had 4 Te at 2.48 Å.", "The Te vacancy (2+), the Te vacancy (+), interstitial Si (4+), interstitial Si (3+), Te on Cu (2+), Te on Be (4+), Te on Be (3+), Te on Si (2+), Te on Si (+), Cu on Te (3+), Cu on Te (2+), Be on Te (2+) and Be on Te (+) are left out, since each doesn't hold that charge here, and takes electrons from the valence band or from distant atoms. Be on Te (4−) and Be on Te (3−) are left out, since each doesn't hold that charge here, and gives electrons to the conduction band or to distant atoms. Whether a defect holds a charge was tested only in PBEsol or r²SCAN, so a state that is left out might be held with the Fermi level between r²SCAN's band edge and HSE06's. The p-type limit lies beyond r²SCAN's own band edge, so such a state could pin the Fermi level sooner. A hole or an electron in a wide orbital that is made of a band's own states is taken to move with that band's edge from r²SCAN to HSE06. The formation energies above include that change, which is 0.42 eV for the Be vacancy (−, spin 1/2) and 0.42 eV for Be on Si (−, spin 1/2)."]}, "run_times": {"this_property": ["Our DFT code, r²SCAN single point, 2 runs (8 atoms): 6 s (75 k-points) and 17 s (200 k-points) on 4 vCPUs.", "Our DFT code, r²SCAN single point with band energies, 3 runs (8 atoms): from 8 s (5×5×5 k-mesh, bands at 4 k-points) to 18 s (147 k-points, bands at 71 k-points) on 4 vCPUs, summing to 35 s.", "Our DFT code, HSE06 single point with band energies (8 atoms, 75 k-points, bands at 3 k-points): 89 s on 16 vCPUs (AMD EPYC).", "Our DFT code, HSE06 single point (8 atoms, 75 k-points): 22 s on 16 vCPUs (AMD EPYC).", "Our DFT code, r²SCAN DFPT Γ-point phonons, permittivity and Born charges with their ground state (8 atoms, 200 k-points, further k-points of its own for the field's response): 2.7 min on 4 vCPUs (AMD EPYC 9R45).", "pydefect, finite-size charge corrections, 103 runs: 1 to 3 s each on 4 vCPUs, summing to 3.5 min.", "Its runs, timed or not, include those on the perfect crystal, and any on an element, but not those behind its hull of competing phases."]}}